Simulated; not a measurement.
{"formula": "TlC4O2F2", "space_group": "P-1", "property": "refractive index and optical absorption", "method": {"name": "r²SCAN by independent particles, moved to HSE06's gap, without excitons, local fields, phonons or spin–orbit coupling", "program": "dft", "known_error": "In our tests on 54 crystals with direct gaps over 1.2 eV, it missed the refractive index measured below the gap by 3% on average, while Abbe numbers were about a quarter too high, and absorption near the edge was often only half the measured."}, "notes": ["Local fields, which are strong in a molecule or a molecular ion, would lower the index most along its bonds, and can halve the birefringence, though they hardly changed a carbonate's. If p, d or f levels of Tl form a band edge, spin–orbit coupling mixes them, which can brighten a weak or forbidden transition, though not one that parity forbids, and can shrink the spread between polarisations.", "In our tests on five halides of Tl or Pb, HSE06's gap with the coupling was 0.4 to 1.0 eV narrower than the measured one.", "Coordinates of k are in the reciprocal axes of the conventional cell.", "The remaining notes are on the crystal's structure and ground state.", "The gap in r²SCAN is typically 20 to 30% too narrow, by our tests."], "caution": "Some of these results are doubtful; see the notes after them.", "structure": {"cell": {"a": 3.692, "b": 6.804, "c": 10.156, "alpha": 106.77, "beta": 93.74, "gamma": 92.96}, "sites": [["Tl", "2i", 0.1755, 0.2871, 0.0914], ["C", "2i", 0.3844, 0.8856, 0.5819], ["C", "2i", 0.4, 0.7943, 0.4417], ["C", "2i", 0.4643, 0.1912, 0.7979], ["C", "2i", 0.484, 0.0934, 0.6446], ["O", "2i", 0.3353, 0.3637, 0.8352], ["O", "2i", 0.4247, 0.9088, 0.1226], ["F", "2i", 0.2568, 0.7672, 0.656], ["F", "2i", 0.288, 0.5954, 0.3912]], "relaxed_in": "r²SCAN", "starting_structure": "a measured one from the Crystallography Open Database"}, "values": {"refractive_index_at_long_wavelengths": 1.86, "electronic_permittivity": 3.46, "refractive_index_at_589_nm": 1.92, "refractive_index_at_589_nm_by_polarisation": {"nearly perpendicular to the bc plane": 1.73, "at 14° from b": 1.98, "at 29° from c": 2.03}, "birefringence_at_long_wavelengths": 0.265, "birefringence_at_589_nm": 0.303, "abbe_number": 21, "onset_of_direct_absorption_at_1_per_μm_eV": 4.19, "onset_above_band_gap_eV": 0.15, "onset_of_direct_absorption_at_10_per_μm_eV": 4.4, "direct_absorption_at_589_nm_per_μm": 0, "efficiency_of_an_ideal_solar_cell_0.5_μm_thick_by_direct_absorption_percent": 0.0}, "ground_state": {"method": "r²SCAN", "program": "dft", "energy_above_hull_meV_per_atom": 264, "magnetic_order": "none"}, "notes_on_the_results": {"notes": ["Every transition is moved up by 0.79 eV, which makes the least direct gap 4.15 eV, as in HSE06. The band gap in HSE06 is 4.04 eV, and without phonons nothing is absorbed between the two.", "The transition across r²SCAN's least direct gap, at a point near k = (−0.5, 0.37, 0.16), is weak: its Kane energy 2|p|²/m is 0.17 eV, as a mean over polarisations. The first transition at that point whose mean Kane energy is 1 eV or more lies 1.19 eV higher.", "Some polarisation reaches 1 per μm at 4.15 eV, and at 4.40 eV all of them do, a spread of 0.24 eV. The first polarisation lies at 48° from c and the last at 15° from a, 80° apart.", "Up to 11 eV, the mean ε₂, smoothed, has peaks of 3.8 at 4.7 eV, 5.9 at 6.1 eV and 3.7 at 7.2 eV.", "Spin–orbit coupling, which is left out, narrows the least direct gap by 0.07 eV, and may move the onsets by as much.", "The onsets share the error of HSE06's gap. In our tests on crystals other than halides to which it gave 4 to 6 eV, HSE06 missed 14 measured band gaps by 0.4 eV on average, nearly always too narrow, and 28 edges of absorption by as much, either way."]}, "run_times": {"this_property": ["HSE06 single point with band energies (18 atoms, 30 k-points, bands at 8 k-points): 20 s on 16 vCPUs (AMD EPYC).", "r²SCAN single point with independent-particle optics, 2 runs (18 atoms, 84 k-points): 8 s (1 k-point for the optics, 29 empty bands) and 3.3 min (53 empty bands) on 16 vCPUs (AMD EPYC).", "Together these used 60 vCPU-minutes."]}}